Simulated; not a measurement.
{"formula": "Ga3AlAs4", "space_group": "P-43m", "property": "point defect", "of": {"defect": "O on As's site"}, "method": {"name": "HSE06 supercell at one k-point, with the atoms relaxed from where r²SCAN left them after a search in PBEsol, and corrected for its size", "program": "VASP 6.6.1, with our DFT code for the band gap and the permittivities, and pydefect 0.10.1 for the correction", "known_error": "Twenty donors' levels were 0.13 eV from measured ones on average, but the eight deeper than 0.1 eV were 0.3 off and the worst 1.2; those tests had no relaxation in the hybrid."}, "notes": ["Charges from +1 to −1 were calculated, in a supercell of 48 atoms whose images lie 9.8 Å apart. There, at one mean-value k-point, away from Γ, VASP relaxed ten defect structures with PBEsol, and then, with r²SCAN, the best at each charge that the defect held. A relaxation stops, often at its first step in the second functional, once it is predicted to gain under 4 meV more in the first or 8 meV in the second, and that gain is counted. One that runs out of steps may have up to 50 meV left. The size correction (after Kumagai and Oba) uses a static permittivity of 12.6.", "Only the nearest neighbours are listed, so longer bonds may be left out.", "The remaining notes are on the crystal's structure and ground state.", "The gap in r²SCAN is typically 20 to 30% too narrow, by our tests."], "caution": "Some of these results are doubtful; see the notes after them.", "values": {"host_band_gap_eV": 1.66, "stable_charges": [1, -1], "further_charges_may_be_stable": true, "transition_levels": [{"charges": "+1/-1", "above_valence_band_eV": 1.2, "below_conduction_band_eV": 0.46}]}, "structure": {"cell": {"a": 5.671}, "sites": [["Ga", "3c", 0, 0.5, 0.5], ["Al", "1a", 0, 0, 0], ["As", "4e", 0.2498, 0.2498, 0.2498]], "relaxed_in": "r²SCAN", "starting_structure": "an ordered model of a disordered alloy, made by putting other elements into a structure from the Materials Project or the Crystallography Open Database and relaxing it with the learned potential PET-OMat"}, "ground_state": {"method": "r²SCAN", "program": "our DFT code", "energy_above_hull_meV_per_atom": 3, "magnetic_order": "none"}, "notes_on_the_results": {"notes": ["VASP then relaxed the perfect cell and four of the defect's structures in HSE06, on the same lattice. The perfect cell's atoms hardly moved. The valence-band top is the perfect cell's highest level, moved by r²SCAN's step from its k-point to the true top, and the gap of 1.7 eV is HSE06's by our DFT code.", "With r²SCAN, VASP also ran the states that are stable or nearly so in a larger supercell, of 96 atoms whose images lie 13.9 Å apart, but at a charge of 0, a carrier that was held in the first cell didn't stay localised there. So they all keep the first cell's energies, of which that state's is less sure than usual.", "As the Fermi level rises through the gap, the defect's charge goes from +1 to −1. (+1/−1) lies 1.20 eV above the valence-band top and 0.46 eV below the conduction-band bottom. It takes more than one electron at once, but there the charge 0 lies 0.06 eV higher, so near that a negative U isn't shown.", "Counting from the valence-band top, the study from r²SCAN's energies, in the same gap, has (+1/−1) at 1.09 eV.", "At a charge of +1, it has 1 Al at 1.85 Å and 2 Ga at 2.07 Å, where As had 1 Al at 2.45 Å and 3 Ga at 2.46 Å, and lies 0.5 Å off the site. At a charge of −1, it has 1 Al at 1.86 Å and 2 Ga at 1.99 Å, where As had 1 Al at 2.45 Å and 3 Ga at 2.46 Å, and lies 0.9 Å off the site, and one Al atom has moved 0.9 Å towards the defect's site.", "The defect's own relaxation in HSE06 gained 0.01 eV at +1, 0.01 eV at 0 and 0.01 eV at −1.", "The following capture's numbers are only for information, and aren't settled, since one of its two states isn't counted as stable. At a charge of −1 the defect can capture a hole from the valence-band top, which frees 1.15 eV. The atoms then move, by 7.4 amu^½ Å in mass-weighted distance, and give 0.83 eV to phonons, so the emission peaks at 0.31 eV. Of that relaxation, 0.03 eV is the correction for the cell's size, mostly for the ions' polarisation beyond it. The motion and its forces are only those within the cell. By the forces that set off that motion, the phonons' mean energy is 24 meV, and so the Huang–Rhys factor is 35. That makes the band 0.33 eV wide at half its height in the cold, and 0.50 eV at 300 K. The two states' parabolas cross 0.03 eV up, which is the classical barrier to capture without light. Any error in HSE06's gap passes into these energies. This capture is at the level (0/−1), 1.15 eV above the valence-band top and 0.51 eV below the conduction-band bottom. That isn't among the levels above, since the state at a charge of 0 misses being stable by 0.06 eV where it comes nearest. In that state, with one unpaired electron and 46% of the atoms' spin on one Ga, it has 1 Al at 1.84 Å and 2 Ga at 2.06 Å, where As had 1 Al at 2.45 Å and 3 Ga at 2.46 Å, and lies 0.6 Å off the site."]}, "run_times": {"this_property": ["Our DFT code, r²SCAN single point (8 atoms, 54 k-points): 5 s on 4 vCPUs (AMD EPYC).", "Our DFT code, HSE06 single point with band energies (8 atoms, 5×5×5 k-mesh, bands at 1 k-point): 34 s on 16 vCPUs (AMD EPYC).", "Our DFT code, r²SCAN single point with band energies (8 atoms, 5×5×5 k-mesh, bands at 4 k-points): 5 s on 4 vCPUs (AMD EPYC).", "Our DFT code, r²SCAN DFPT Γ-point phonons, permittivity and Born charges with their ground state (8 atoms, 128 k-points, 432-point k-mesh for the density and further k-points of its own for the field's response): 35 s on 16 vCPUs (AMD EPYC).", "pydefect, finite-size charge corrections, 17 runs: 2 to 3 s each on 4 vCPUs, summing to 40 s.", "Its runs, timed or not, include those on the perfect crystal, and the semilocal search for the defect's structures."]}}